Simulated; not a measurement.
{"material": "AlN with B on 8.33% of the cation sites and Y on 8.33% of the cation sites, stress-free", "series": ["AlN with n B on cation sites and n Y on cation sites, in a cell of 48 formula units, stress-free: the number n changes", "AlN with 4 X on cation sites and 4 Y on cation sites, in a cell of 48 formula units, stress-free: the element X changes", "AlN with 4 B on cation sites and 4 X on cation sites, in a cell of 48 formula units, stress-free: the element X changes"], "method": "Plane-wave PAW DFT in our DFT code, with static nuclei, in a neutral periodic cell of 48 formula units, Al40B4Y4N48. Structures were searched with the learned potential PET-MAD, which also proposed the steps, and relaxed on r²SCAN+rVV10's forces at the k-point (¼, ¼, ¼). Values in r²SCAN, PBEsol and LDA are each relaxed again in that functional, on its own lattice, and HSE06's are single points on the r²SCAN+rVV10 structures. Energies, gaps and charges are taken on four k-points that include Γ, after a search for lower electronic states, which also tries spin in the main method, and in the others if the gap is narrow. A gap is between the last filled and the first empty level there, a defect's included. The smooth cutoff is centred at 570 eV, or 510 eV in HSE06. The cell's size and c/a are free, and it keeps its hexagonal or cubic shape. The cations are in one fixed quasi-random arrangement. Coordinations are Hoppe's effective ones, with their weighted bond lengths. The layered structure is the wurtzite's own cell, relaxed with each column's mean buckling held at zero, so it needn't be a minimum. Rock salt and zinc blende have a quasi-random arrangement of their own. Two cells' levels are lined up by the mean electrostatic potential at their N atoms. There is no vibrational, surface or interface energy.", "known_errors": ["The checks against measurements give mean differences, for r²SCAN+rVV10 unless another method is named. Our marks were set beforehand. A value's is in brackets, and changes between compositions or stresses have to be within 50% of their size, with 80% going the right way.", "The lattice constant a, against AlScN and GaScN films: 0.8% off on 13 values (mark 1%); the changes are 31% off; 9 of 9 go the right way. This met our marks.", "The ratio c/a, against AlScN, AlBN, GaScN and ZnMgO films: 0.9% off on 20 values (mark 1.5%); the changes are 33% off; 12 of 12 go the right way. This met our marks.", "The HSE06 gap, against AlScN, AlBN, AlYN and ZnMgO films: 12% off on 13 values (mark 10%); the changes are 39% off; 7 of 8 go the right way. This missed our marks.", "The dopant's share past which rock salt is lower than wurtzite, against where it first appears in films: 33% off on 4 values (mark 25%). This missed our marks. It's 49% against 35 to 40% in AlScN, 37% against 58% in ZnMgO, and 19% against 30% in AlCrN.", "Other dopants weren't checked, nor the effects of vacancies or strain.", "VASP's r²SCAN+rVV10 differs by 1% on 7 energies (of 339 meV per formula unit on average).", "In undoped crystals, on 33 energies (of 350 meV per formula unit on average), the differences from the RPA are 3% for r²SCAN+rVV10, 5% for r²SCAN, 9% for PBEsol, 6% for LDA and 4% for HSE06.", "A doped cell's stress-free phases are searched twice, the second time harder. So a lower form may remain.", "Another quasi-random arrangement of the dopants changed 36 energies between phases by 5% on average, and 27 meV per formula unit at most."], "energy_over_the_wurtzite_phase_meV_per_formula_unit": {"layered hexagonal (held flat)": {"r²SCAN+rVV10": 271.7, "r²SCAN": 278.2, "PBEsol": 234.5, "LDA": 238.3, "HSE06": 267.6, "methods_agree_on_the_sign": "yes"}, "rock salt": {"r²SCAN+rVV10": 336.8, "r²SCAN": 368.8, "PBEsol": 256.5, "LDA": 253.6, "HSE06": 330.2, "methods_agree_on_the_sign": "yes"}, "zinc blende": {"r²SCAN+rVV10": 51.6, "r²SCAN": 53.3, "PBEsol": 45.5, "LDA": 46.3, "HSE06": 56.1, "methods_agree_on_the_sign": "yes"}}, "lowest_of_these": {"r²SCAN+rVV10": "wurtzite", "r²SCAN": "wurtzite", "PBEsol": "wurtzite", "LDA": "wurtzite", "HSE06": "wurtzite"}, "changes": {"from": "AlN, stress-free", "the layered hexagonal (held flat) phase's energy over the wurtzite phase's, in meV per formula unit": {"r²SCAN+rVV10": 54.3, "r²SCAN": 50.8, "PBEsol": 49.8, "LDA": 57.1, "HSE06": 51.7, "methods_agree_on_the_sign": "yes"}, "the rock salt phase's energy over the wurtzite phase's, in meV per formula unit": {"r²SCAN+rVV10": 35.9, "r²SCAN": 26.6, "PBEsol": 47.8, "LDA": 59.6, "HSE06": 39.8, "methods_agree_on_the_sign": "yes"}, "the zinc blende phase's energy over the wurtzite phase's, in meV per formula unit": {"r²SCAN+rVV10": 3.7, "r²SCAN": 5.0, "PBEsol": 1.0, "LDA": 1.2, "HSE06": 3.8, "methods_agree_on_the_sign": "too close to tell"}, "the wurtzite phase's gap, in eV": {"r²SCAN+rVV10": -0.94, "r²SCAN": -0.93, "PBEsol": -0.82, "LDA": -1.03, "HSE06": -0.9, "methods_agree_on_the_sign": "yes"}, "the wurtzite phase's last filled and first empty levels, in eV": {"HSE06": [0.53, -0.37]}}, "phases": {"wurtzite": {"search": "PET-MAD relaxed 59 starts, of which 59 kept this phase, and r²SCAN+rVV10 refined 3.", "r²SCAN+rVV10": {"a_A": 3.138, "c_A": 4.949, "c_over_a": 1.577, "mean_u": 0.3828, "least_and_most_buckling_of_a_column_A": [0.39, 0.82], "volume_per_cation_site_A3": 21.1, "by_element": {"Al": {"coordination": 4.0, "bond_A": 1.896, "bader_charge_e": 2.5}, "B": {"coordination": 3.4, "bond_A": 1.597, "bader_charge_e": 2.2}, "Y": {"coordination": 4.0, "bond_A": 2.176, "bader_charge_e": 1.96}, "N": {"coordination": 3.4, "bond_A": 1.843, "bader_charge_e": -2.43}}}, "r²SCAN": {"a_A": 3.142, "c_A": 4.955}, "PBEsol": {"a_A": 3.143, "c_A": 4.953}, "LDA": {"a_A": 3.111, "c_A": 4.921}, "gap_eV": {"r²SCAN+rVV10": 3.95, "r²SCAN": 3.97, "PBEsol": 3.29, "LDA": 3.39, "HSE06": 4.73}}, "layered hexagonal (held flat)": {"r²SCAN+rVV10": {"a_A": 3.305, "c_A": 4.295, "c_over_a": 1.299, "mean_u": 0.5, "least_and_most_buckling_of_a_column_A": [0.0, 0.0], "volume_per_cation_site_A3": 20.31, "by_element": {"Al": {"coordination": 4.3, "bond_A": 1.936, "bader_charge_e": 2.51}, "B": {"coordination": 2.9, "bond_A": 1.56, "bader_charge_e": 2.22}, "Y": {"coordination": 4.5, "bond_A": 2.185, "bader_charge_e": 1.96}, "N": {"coordination": 3.5, "bond_A": 1.863, "bader_charge_e": -2.44}}}, "r²SCAN": {"a_A": 3.309, "c_A": 4.31}, "PBEsol": {"a_A": 3.316, "c_A": 4.279}, "LDA": {"a_A": 3.291, "c_A": 4.233}, "gap_eV": {"r²SCAN+rVV10": 3.13, "r²SCAN": 3.13, "PBEsol": 2.56, "LDA": 2.74, "HSE06": 3.83}, "last_filled_and_first_empty_levels'_shifts_from_the_wurtzite_phase_eV": {"HSE06": [0.83, -0.07]}}, "rock salt": {"search": "PET-MAD relaxed 51 starts, of which 51 kept this phase, and r²SCAN+rVV10 refined 3.", "r²SCAN+rVV10": {"a_A": 4.151, "volume_per_cation_site_A3": 17.89, "by_element": {"Al": {"coordination": 5.5, "bond_A": 2.025, "bader_charge_e": 2.53}, "Y": {"coordination": 5.8, "bond_A": 2.25, "bader_charge_e": 1.99}, "B": {"coordination": 3.0, "bond_A": 1.489, "bader_charge_e": 2.25}, "N": {"coordination": 4.2, "bond_A": 1.897, "bader_charge_e": -2.46}}}, "r²SCAN": {"a_A": 4.159}, "PBEsol": {"a_A": 4.155}, "LDA": {"a_A": 4.12}, "gap_eV": {"r²SCAN+rVV10": 3.34, "r²SCAN": 3.38, "PBEsol": 2.77, "LDA": 2.74, "HSE06": 4.12}, "last_filled_and_first_empty_levels'_shifts_from_the_wurtzite_phase_eV": {"HSE06": [0.48, -0.14]}}, "zinc blende": {"search": "PET-MAD relaxed 51 starts, of which 51 kept this phase, and r²SCAN+rVV10 refined 3.", "r²SCAN+rVV10": {"a_A": 4.379, "volume_per_cation_site_A3": 21.0, "by_element": {"Al": {"coordination": 4.0, "bond_A": 1.895, "bader_charge_e": 2.48}, "Y": {"coordination": 4.0, "bond_A": 2.176, "bader_charge_e": 1.94}, "B": {"coordination": 3.7, "bond_A": 1.658, "bader_charge_e": 2.15}, "N": {"coordination": 3.6, "bond_A": 1.864, "bader_charge_e": -2.41}}}, "r²SCAN": {"a_A": 4.385}, "PBEsol": {"a_A": 4.385}, "LDA": {"a_A": 4.351}, "gap_eV": {"r²SCAN+rVV10": 3.26, "r²SCAN": 3.3, "PBEsol": 2.64, "LDA": 2.66, "HSE06": 3.98}, "last_filled_and_first_empty_levels'_shifts_from_the_wurtzite_phase_eV": {"HSE06": [-0.15, -0.9]}}}, "r²SCAN+rVV10_structure_of_the_wurtzite_phase": {"cell_A": [[9.413, 0.0, 0.0], [0.0, 10.87, 0.0], [0.0, 0.0, 9.897]], "fractional_positions": {"Al": "0.9965 0.0023 0.0011; 0.1656 0.2463 0.0025; 0.0007 0.1604 0.2524; 0.1745 0.4103 0.2411; 0.0029 0.9998 0.5008; 0.1674 0.2462 0.4972; 0.0052 0.1643 0.7495; 0.1487 0.4176 0.7603; 0.0040 0.5074 0.9992; 0.1553 0.7640 0.9967; 0.0026 0.6802 0.2511; 0.1699 0.9265 0.2557; 0.0037 0.5025 0.5034; 0.1769 0.7585 0.5094; 0.9982 0.6695 0.7522; 0.1746 0.9208 0.7452; 0.3368 0.0050 0.9985; 0.5013 0.2388 0.9973; 0.3329 0.1635 0.2543; 0.4975 0.4006 0.2380; 0.5095 0.2435 0.4957; 0.3355 0.1741 0.7443; 0.3331 0.4909 0.9579; 0.4979 0.7640 0.9763; 0.4929 0.9272 0.2437; 0.4944 0.7650 0.5197; 0.5045 0.9272 0.7476; 0.8340 0.2388 0.9952; 0.6681 0.1561 0.2420; 0.6655 0.0006 0.4969; 0.8355 0.2467 0.5060; 0.6717 0.1617 0.7551; 0.8328 0.4125 0.7534; 0.6618 0.4990 0.9849; 0.8269 0.7563 0.9945; 0.8343 0.9206 0.2411; 0.6690 0.4915 0.5115; 0.8354 0.7526 0.5099; 0.6584 0.6688 0.7445; 0.8296 0.9213 0.7544", "B": "0.3365 0.0063 0.5058; 0.5467 0.3870 0.7679; 0.2827 0.6592 0.7859; 0.6643 0.0014 0.0016", "Y": "0.3214 0.6556 0.2282; 0.3495 0.5015 0.5370; 0.8380 0.4142 0.2409; 0.6550 0.6721 0.2525", "N": "0.0023 0.0009 0.1933; 0.1641 0.2431 0.1953; 0.9996 0.1651 0.4443; 0.1618 0.4118 0.4357; 0.0012 0.9977 0.6918; 0.1683 0.2563 0.6885; 0.0027 0.1643 0.9384; 0.1538 0.4082 0.9447; 0.0300 0.5199 0.1872; 0.1472 0.7735 0.1838; 0.0058 0.6735 0.4475; 0.1861 0.9304 0.4535; 0.9901 0.5036 0.6953; 0.1775 0.7458 0.7070; 0.9950 0.6728 0.9395; 0.1679 0.9263 0.9352; 0.3289 0.0065 0.1874; 0.5012 0.2357 0.1880; 0.3376 0.1518 0.4508; 0.5213 0.4033 0.4278; 0.3381 0.0085 0.6714; 0.5096 0.2665 0.6950; 0.3318 0.1683 0.9349; 0.5120 0.3998 0.9129; 0.3389 0.4641 0.1571; 0.4884 0.7756 0.1645; 0.3394 0.6831 0.4496; 0.4859 0.9314 0.4438; 0.2980 0.5296 0.7525; 0.5024 0.7633 0.7054; 0.3208 0.6783 0.9364; 0.5169 0.9376 0.9397; 0.6650 0.9965 0.1705; 0.8356 0.2251 0.1822; 0.6738 0.1631 0.4365; 0.8372 0.4163 0.4650; 0.6701 0.0049 0.6849; 0.8356 0.2463 0.6985; 0.6670 0.1470 0.9458; 0.8351 0.4139 0.9481; 0.6430 0.4904 0.1678; 0.8450 0.7589 0.1830; 0.6638 0.6640 0.4805; 0.8323 0.9154 0.4371; 0.6456 0.4810 0.7045; 0.8349 0.7541 0.6994; 0.6632 0.6672 0.9378; 0.8142 0.9289 0.9472"}}, "run_times": ["one phase's search with PET-MAD, and its r²SCAN+rVV10 relaxations in our DFT code, 6 runs (96 atoms): 111 to 408 s each on 8 vCPUs (AMD EPYC 9755, Intel Xeon).", "one route's r²SCAN+rVV10 relaxations and elastic bands in our DFT code, with starts and steps from PET-MAD (96 atoms): 684 s on 8 vCPUs (AMD EPYC 9755).", "r²SCAN+rVV10 single points in our DFT code, with a search for lower electronic states and Bader charges (96 atoms): 522 s on 8 vCPUs (AMD EPYC 9755).", "the phases, bands and saddle relaxed again in r²SCAN, in our DFT code, with steps from PET-MAD (96 atoms): 587 s on 8 vCPUs (AMD EPYC 9755).", "r²SCAN single points in our DFT code, with a search for lower electronic states (96 atoms): 223 s on 8 vCPUs (AMD EPYC 9755).", "the phases, bands and saddle relaxed again in PBEsol, in our DFT code, with steps from PET-MAD (96 atoms): 460 s on 8 vCPUs (AMD EPYC 9755).", "PBEsol single points in our DFT code, with a search for lower electronic states (96 atoms): 61 s on 8 vCPUs (AMD EPYC 9755).", "the phases, bands and saddle relaxed again in LDA, in our DFT code, with steps from PET-MAD (96 atoms): 414 s on 8 vCPUs (AMD EPYC 9755).", "LDA single points in our DFT code, with a search for lower electronic states (96 atoms): 58 s on 8 vCPUs (AMD EPYC 9755).", "HSE06 single points in our DFT code, with a search for lower electronic states (96 atoms): 31 s on one H100."]}